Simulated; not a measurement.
{"formula": "AlTiTaO6", "space_group": "P4_2nm", "property": "elastic stiffness", "method": {"name": "r²SCAN, from the stresses under small strains with the atoms relaxed, at 0 K", "program": "dft", "known_error": "In our tests of r²SCAN on semiconductors and insulators without moments, the bulk modulus was typically 6% from the measured one (167 crystals), and the shear modulus 4%, mostly too high (57)."}, "notes": ["The values leave out spin–orbit coupling.", "The remaining notes are on the crystal's structure and ground state.", "The gap in r²SCAN is typically 20 to 30% too narrow, by our tests."], "caution": "Some of these results are doubtful; see the notes after them.", "values": {"bulk_modulus_GPa": null, "shear_modulus_GPa": null, "young_modulus_GPa": null, "poisson_ratio": null, "elastically_stable": null, "elastic_constants_GPa": null, "density_g_per_cm3": 6.29}, "structure": {"cell": {"a": 4.575, "c": 8.867}, "sites": [["Al", "2a", 0, 0, 0], ["Ti", "2a", 0, 0, 0.3311], ["Ta", "2a", 0, 0, 0.6661], ["O", "4c", 0.1918, 0.1918, 0.1624], ["O", "4c", 0.1955, 0.1955, 0.8379], ["O", "4c", 0.2008, 0.2008, 0.4988]], "relaxed_in": "r²SCAN", "starting_structure": "a calculated one from the Materials Project"}, "ground_state": {"method": "r²SCAN", "program": "dft", "energy_above_hull_meV_per_atom": 25, "magnetic_order": "none"}, "notes_on_the_results": {"notes": ["Two cells with opposite strains lie on average 0.10 meV per atom lower than they would if their stress were linear in the strain, so the stresses give no reliable elastic constants. That happens where the structure is a shallow saddle at 0 K, so that a small strain of either sign tips its atoms off their places.", "A linear fit to the stresses all the same gives, in GPa, C₁₁ = 299, C₁₂ = 182, C₁₃ = 153, C₃₃ = 519, C₄₄ = 134, C₆₆ = 230 (atoms relaxed under strains of about 1%, x along a and y in the plane of a and b). Hill's mean of those gives a bulk modulus of 228 GPa and a shear modulus of 128 GPa. These numbers may be far off, and don't count as results."]}, "run_times": {"this_property": ["r²SCAN relaxation in a fixed cell for the elastic constants, 4 runs (18 atoms, 100 k-points): from 14 s (6 steps) to 25 s (12 steps) on 16 vCPUs, summing to 82 s.", "r²SCAN relaxation in a fixed cell for the elastic constants (18 atoms, 100 k-points, 2 steps): 36 s on 4 vCPUs (Intel Xeon).", "Together these used 24 vCPU-minutes."]}}